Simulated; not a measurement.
{"formula": "SrMg2", "space_group": "P6_3/mmc", "property": "surface energy and work function", "of": {"face": "(0 0 0 1)", "terminations": ["Mg, with Sr at 0.63 Å beneath it as cut", "Sr, with 3 Mg at 1.98 Å beneath it as cut"]}, "method": {"name": "r²SCAN on a slab", "program": "dft", "known_error": "In our r²SCAN tests, work functions were 0.2 eV too low on average and up to 0.7 (37 faces of 16 crystals), and five elements' mean surface energies within 21% of measurement; compounds' are untested."}, "notes": ["The surface stress is rough: in our test on one face of a metal, it went from 0.8 to 1.9 N/m with the mesh and the thickness.", "The cut breaks 24.9 Sr–Mg (3.74 to 3.78 Å), 8.3 Mg–Mg (3.20 Å) and 8.3 Sr–Sr (3.94 Å) bonds per nm², for the two new faces together.", "The slab's two sides differ, so its energy and stress are their means, and any pair of numbers is in the order of the terminations.", "The slab is bare and stoichiometric. A learned potential (PET-OMat) chose its cut and starting positions, from which r²SCAN relaxed it, with its middle held. A reconstruction may have been missed, and no other thickness was tried."], "values": {"mean_surface_energy_J_per_m2": 0.71, "work_function_eV": [3.08, 2.18], "mean_tensile_surface_stress_averaged_over_directions_N_per_m": 0.6, "outer_atoms_move_out_from_slab_middle_A": [{"Mg": -0.25}, {"Sr": -0.16}]}, "structure": {"cell": {"a": 6.463, "c": 10.423}, "sites": [["Sr", "4f", "1/3", "2/3", 0.0604], ["Mg", "2a", 0, 0, 0], ["Mg", "6h", 0.8341, 0.6682, 0.25]], "relaxed_in": "r²SCAN", "starting_structure": "a calculated one from the Materials Project", "slab": {"atoms": 12, "thickness_A": 10.4, "surface_cell": {"a": 6.46, "b": 6.46, "gamma": 120.0}}}, "ground_state": {"method": "r²SCAN", "program": "dft", "energy_above_hull_meV_per_atom": 0, "magnetic_order": "none"}, "notes_on_the_results": {"notes": ["Another cut of this face gives 0.69 J/m².", "Another cut of this face gives 0.67 J/m², as the mean of its two sides."]}, "run_times": {"this_property": ["The learned potential PET-OMat, first guess at the structure, which DFT may not use (12 atoms): 10 s on 4 vCPUs (AMD EPYC).", "The learned potential PET-OMat, screening and relaxations of candidate slabs, 3 runs (at most 112 atoms): from 30 s (1 face) to 3.7 min (12 faces) on 16 vCPUs (AMD EPYC), summing to 5.3 min.", "r²SCAN relaxation in a fixed cell, 7 runs (cell with vacuum, 4 steps): from 12 s (12 atoms, 36 k-points) to 99 s (36 atoms, 18 k-points) on 16 vCPUs, summing to 6.2 min.", "r²SCAN single point, 10 runs: from 18 s (12 atoms, 567 k-points) to 2.7 min (72 atoms, 25 k-points, cell with vacuum) on 16 vCPUs, summing to 9.7 min.", "r²SCAN single point, 2 runs (12 atoms, 81 k-points, cell with vacuum): 38 to 43 s each on 4 vCPUs (Intel Xeon).", "Together these used 5.7 vCPU-hours.", "These runs were for 7 cuts of its faces together."]}}